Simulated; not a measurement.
{"formula": "Mg3ZnO4", "space_group": "Pmmm", "property": "point defect", "of": {"defect": "Cl on O's site", "site": ["O", "2s", 0.5, 0, 0.2447]}, "method": {"name": "r²SCAN supercell at one k-point, searched from several starting structures in PBEsol, corrected for its size, and set against HSE06's band edges", "program": "VASP 6.6.1, with our DFT code for the band edges and the permittivity, and pydefect 0.10.1 for the correction"}, "notes": ["Charges from +1 to −1 were calculated, in a supercell of 96 atoms whose images lie 10.3 Å apart. There, at one mean-value k-point, away from Γ, VASP relaxed twelve defect structures with PBEsol, and then, with r²SCAN, the best at each charge that the defect held. A relaxation stops, often at its first step in the second functional, once it is predicted to gain under 4 meV more in the first or 8 meV in the second, and that gain is counted. One that runs out of steps may have up to 50 meV left. The size correction (after Kumagai and Oba) uses a static permittivity of 11.9 to 13.0 by axis. Of three sites it is on the one that is lowest at a charge of +1, by 0.11 and 0.26 eV in PBEsol. Its other charges were started only there, and on another site its levels may differ.", "Cl₂ and O₂ are taken as no richer than at 1000 K and 1 bar, and all else is at 0 K.", "The remaining notes are on the crystal's structure and ground state.", "The gap in r²SCAN is typically 20 to 30% too narrow, by our tests."], "caution": "Some of these results are doubtful; see the notes after them.", "values": {"host_band_gap_eV": 4.88, "stable_charges": [1, 0], "transition_levels": [{"charges": "+1/0", "above_valence_band_eV": 4.85, "below_conduction_band_eV": 0.03, "kind": "shallow donor"}], "formation_energy_with_fermi_level_at_valence_band_top_eV": {"+1": 0.12, "0": 4.97}, "formation_energy_with_fermi_level_in_mid_gap_eV": 2.56, "growth_for_these_energies": {"favours_the_defect": "most", "chemical_potentials_from_elements_at_0_K_eV": {"Cl": -2.07, "O": -3.27}, "in_equilibrium_with": ["the phases into which the crystal would decompose, in its place", "elemental Zn", "solid ZnO from the Materials Project", "solid ZnCl₂ from the Materials Project"]}}, "structure": {"cell": {"a": 2.988, "b": 4.219, "c": 5.968}, "sites": [["Mg", "1a", 0, 0, 0], ["Mg", "2t", 0.5, 0.5, 0.2501], ["Zn", "1c", 0, 0, 0.5], ["O", "1e", 0, 0.5, 0], ["O", "1g", 0, 0.5, 0.5], ["O", "2s", 0.5, 0, 0.2447]], "relaxed_in": "r²SCAN", "starting_structure": "a calculated one from the Alexandria database"}, "ground_state": {"method": "r²SCAN", "program": "our DFT code", "energy_above_hull_meV_per_atom": 23, "magnetic_order": "none"}, "notes_on_the_results": {"notes": ["Aligned by the mean electrostatic potential, HSE06's valence-band top lies 0.97 eV below r²SCAN's, and its conduction-band bottom 0.17 eV above r²SCAN's, whose gap is 3.74 eV with the supercell's settings. Unless it is said below, a deep level stays put while those edges move, so its depth changes by that edge's shift.", "The level (+1/0) is shallow: no deeper state of its electron was found by a search that began in PBEsol, and a hydrogen-like model with a calculated band mass of 0.34 free-electron masses binds it by roughly 0.03 eV.", "At a charge of +1, it has 4 Mg at 2.34 Å and 2 Zn at 2.33 Å, where O had 4 Mg at 2.10 Å and 2 Zn at 2.13 Å.", "These energies put the crystal 23 meV per atom above its competing phases of other formulas, which is within the functional's error, so it is taken as level with them, which narrows the chemical potentials' range or fixes them.", "At a charge of −1 the extra electrons spread widely from each of the search's usual starting structures that settled in PBEsol, whose conduction band lies too low. So four distorted starting structures were relaxed again at a k-point where that band lies 1.02 eV higher. None gave a settled structure with those electrons localised in the gap. A DX centre isn't ruled out.", "Only the nearest neighbours are listed, so longer bonds may be left out. HSE06 often makes so wide a gap too narrow, by a few tenths of an eV or, in the widest, by over 2 eV, so levels may lie further from one edge or both than is given, and one just inside the true gap may be missed. The edges' error also passes into the formation energies of charged states, and of those with a shallow or localised carrier.", "Another form of this crystal is 1 meV per atom lower, so this one may be unstable to a distortion that this supercell can't hold."], "on_the_method": {"known_error": "Twenty donors' levels were 0.15 eV from measured ones on average, but the seven deeper than 0.1 eV were 0.4 off and the worst 1.4; formation energies were 0.5 eV off for Schottky and Frenkel pairs, nearly all in halides, and a like calculation of neutral oxygen vacancies was 0.8 eV off."}}, "run_times": {"this_property": ["Our DFT code, r²SCAN single point (8 atoms, 120 k-points): 6 s on 4 vCPUs (AMD EPYC).", "Our DFT code, HSE06 single point with band energies (8 atoms, 108 k-points, bands at 4 k-points): 30 s on 16 vCPUs (AMD EPYC).", "Our DFT code, r²SCAN single point with band energies (8 atoms, 256 k-points, bands at 4 k-points): 6 s on 4 vCPUs (AMD EPYC).", "Our DFT code, r²SCAN DFPT Γ-point phonons, permittivity and Born charges with their ground state (8 atoms, 120 k-points, further k-points of its own for the field's response): 13 s on 16 vCPUs (AMD EPYC).", "pydefect, finite-size charge corrections, 12 runs: 2 to 3 s each on 4 vCPUs, summing to 25 s.", "Its runs, timed or not, include those on the perfect crystal, and any on an element, but not those behind its hull of competing phases."]}}